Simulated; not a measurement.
{"formula": "Sc2ZrIr3", "space_group": "Cmmm", "property": "orbital make-up of the electronic states", "method": {"name": "r²SCAN, with Löwdin's projections of the states", "program": "our DFT code", "known_error": "In our tests on 61 crystals, our DFT code and VASP agreed within 0.05 eV on a centre and 1 point on a share nine times in ten, but another choice of orbitals often changes a share by 10 to 60% of itself, and typically moves a centre by 0.1 eV, or by 0.3 for an early metal's d and 0.7 for a metal's p."}, "notes": ["Our DFT code projects the states on free atoms' orbitals, made orthogonal by Löwdin's method, and our own script averages over energy, so counts and shares are approximate.", "A shell's centre is the mean energy of the middle 80% of its filled states, over all its element's atoms, and its marks are the means around their 10% and 90% points. Its count includes its share of the bonds, so a formally empty shell has one too.", "Energies are from the Fermi level, and states are counted down to −12 eV, or −17 for Sc 3d and Zr 4d. A shell may have gaps between its marks, so its centre is a mean and needn't be a level. Weight in a distant band can pull a mark far out, and the centre too.", "Densities of states are of both spins, and are converged to about 5%, except beside narrow peaks and in dips. Those at the Fermi level are averaged over about 0.1 eV, so beside a steep edge they take in its tail.", "The rest of the states lies in shells that aren't named, such as most elements' outer s, or in no orbital, as between the atoms. Most metals' empty p shells aren't projected on, so their neighbours' counts and shares take in part of that weight.", "The d shell of Sc is wide enough to take in part of the neighbours' states, so its weight in the filled states and at the Fermi level can be too high.", "These states are calculated without spin–orbit coupling, which would split Ir 5d."], "values": {"filled_shells": {"Sc 3d": {"electrons_per_atom": 1.8, "centre_eV": -3.17, "lower_mark_eV": -5.2, "upper_mark_eV": -1.0}, "Zr 4d": {"electrons_per_atom": 3.0, "centre_eV": -3.69, "lower_mark_eV": -5.5, "upper_mark_eV": -1.3}, "Ir 5d": {"electrons_per_atom": 8.0, "centre_eV": -3.37, "lower_mark_eV": -4.8, "upper_mark_eV": -1.9}}, "states_at_the_fermi_level_per_eV_per_atom": 0.34, "mean_states_per_eV_per_atom_in_ranges_from_the_fermi_level": {"−1.5 to 0 eV": 0.32, "−0.3 to 0 eV": 0.28, "0 to 0.3 eV": 0.46, "0 to 1.5 eV": 0.97}, "shares_at_the_fermi_level_percent": {"Ir 5d": 36, "Sc 3d": 27, "Zr 4d": 17, "the rest": 20}, "states_at_the_fermi_level_per_eV_per_atom_of_its_element": {"Sc 3d": 0.27, "Zr 4d": 0.34, "Ir 5d": 0.25}}, "structure": {"cell": {"a": 4.453, "b": 13.353, "c": 3.442}, "sites": [["Sc", "4i", 0, 0.3309, 0], ["Zr", "2a", 0, 0, 0], ["Ir", "2c", 0.5, 0, 0.5], ["Ir", "4j", 0, 0.1652, 0.5]], "relaxed_in": "r²SCAN", "starting_structure": "a calculated one from the Alexandria database"}, "ground_state": {"method": "r²SCAN", "program": "our DFT code", "energy_above_hull_meV_per_atom": 27, "magnetic_order": "none"}, "notes_on_the_results": {"notes": ["Within 1.5 eV of the Fermi level the density of states, per eV and atom and averaged over about 0.1 eV, is highest (1.36) at +1.35 eV. Within 1.5 eV of the Fermi level it is lowest (0.21) at −0.90 eV."]}, "run_times": {"this_property": ["Our DFT code, r²SCAN single point with density of states (6 atoms, 810 k-points, 4,864-point k-mesh for the density of states): 37 s on 16 vCPUs (Intel Xeon)."]}}